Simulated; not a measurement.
{"formula": "Li3VO4·8H2O", "space_group": "P1", "property": "surface energy and band edges", "of": {"face": "(1 0 0)", "terminations": ["O, with LiH2 at 0.45 Å beneath it as cut", "2 H, with O at 0.50 Å beneath it as cut"]}, "method": {"name": "r²SCAN+rVV10 on a slab", "program": "dft"}, "notes": ["The slab's two sides differ, so its energy and stress are their means, and any pair of numbers is in the order of the terminations.", "The slab is bare and stoichiometric. A learned potential (PET-OMat) chose its cut.", "The remaining notes are on the crystal's structure and ground state.", "In a chromate or an alkali metal's vanadate, the gap in r²SCAN+rVV10 can be too wide, as four were by 15 to 23% in our tests."], "caution": "Some of these results are doubtful; see the notes after them.", "structure": {"cell": {"a": 5.859, "b": 6.448, "c": 7.229, "alpha": 88.92, "beta": 89.54, "gamma": 88.95}, "sites": [["Li", "1a", 0, 0, 0], ["Li", "1a", 0.0929, 0.6165, 0.4833], ["Li", "1a", 0.5005, 0.1096, 0.7679], ["V", "1a", 0.5861, 0.4913, 0.2692], ["O", "1a", 0.0109, 0.4978, 0.7251], ["O", "1a", 0.0135, 0.911, 0.4967], ["O", "1a", 0.0862, 0.1641, 0.2063], ["O", "1a", 0.0871, 0.7135, 0.0332], ["O", "1a", 0.166, 0.1067, 0.7874], ["O", "1a", 0.4223, 0.5956, 0.4433], ["O", "1a", 0.523, 0.6169, 0.0643], ["O", "1a", 0.523, 0.2338, 0.25], ["O", "1a", 0.5633, 0.9733, 0.5354], ["O", "1a", 0.5668, 0.4042, 0.7547], ["O", "1a", 0.6655, -0.0041, 0.9816], ["O", "1a", 0.8719, 0.5117, 0.3106], ["H", "1a", 0.0373, 0.5794, 0.8374], ["H", "1a", 0.0469, 0.9996, 0.3866], ["H", "1a", 0.1147, 0.0334, 0.6757], ["H", "1a", 0.1188, 0.2533, 0.7661], ["H", "1a", 0.2513, 0.1968, 0.2172], ["H", "1a", 0.2521, 0.6789, 0.0523], ["H", "1a", 0.4992, 0.482, 0.6482], ["H", "1a", 0.4997, 0.8379, 0.5005], ["H", "1a", 0.538, 0.486, 0.8683], ["H", "1a", 0.541, 0.0693, 0.4269], ["H", "1a", 0.6115, 0.0846, 0.086], ["H", "1a", 0.6153, 0.8529, 0.0143], ["H", "1a", 0.8461, 0.9268, 0.5139], ["H", "1a", 0.8467, 0.4645, 0.73], ["H", "1a", 1.0018, 0.2916, 0.2442], ["H", "1a", 1.0032, 0.6399, 0.1337]], "relaxed_in": "r²SCAN+rVV10", "starting_structure": "a calculated one from the Materials Project", "slab": {"atoms": 96, "thickness_A": 17.6, "surface_cell": {"a": 6.45, "b": 7.23, "gamma": 88.9}}}, "values": {"mean_surface_energy_J_per_m2": null, "ionisation_energy_eV": null, "electron_affinity_eV": null}, "ground_state": {"method": "r²SCAN+rVV10", "program": "dft", "energy_above_hull_meV_per_atom": 0, "magnetic_order": "none"}, "notes_on_the_results": {"notes": ["As cut, the slab has an electric field inside, from a polar cut or from charge that passes between its sides, and it wasn't relaxed. Another termination of this face needn't have one. Such a field tilts a slab's levels, and makes its energy depend on its thickness. So its figures are unreliable, and none is given as a value.", "The cut breaks 4.3 Li–O (1.95 to 1.96 Å) bonds per nm², besides 4.3 O–H (1.63 Å) contacts, for the two new faces together."], "on_the_method": {"known_error": "None applies, since it gives no value."}}, "run_times": {"this_property": ["The learned potential PET-OMat, first guess at the structure, which DFT may not use (32 atoms): 19 s on 4 vCPUs (AMD EPYC).", "The learned potential PET-OMat, screening and relaxations of candidate slabs, 6 runs (at most 128 atoms): from 5.9 min (1 face) to 17 min (15 faces) on 16 vCPUs, summing to 60 min.", "r²SCAN+rVV10 single point, 28 runs: from 9 s (32 atoms, 48 k-points) to 6.2 min (192 atoms, 45 k-points, cell with vacuum) on 16 vCPUs (AMD EPYC), summing to 42 min.", "r²SCAN+rVV10 single point with band energies, 2 runs (32 atoms, bands at 1 k-point): 7 s (36 k-points) and 7 s (24 k-points) on 16 vCPUs (AMD EPYC).", "HSE06 single point with band energies (32 atoms, 24 k-points, bands at 7 k-points): 34 s on 16 vCPUs (AMD EPYC).", "Together these used 27 vCPU-hours.", "These runs were for 8 cuts of its faces together."]}}